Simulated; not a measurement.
{"formula": "ScHf2TaC4", "space_group": "P2/m", "property": "relaxed structure and formation energy", "method": {"name": "r²SCAN", "program": "dft", "known_error": "On alloys and other crystals with few anions or none in our tests, it missed measured formation enthalpies by 0.05 eV per atom and volumes by 1.5% on average. Its competing phases and elements may have used any of our builds. Put on one zero, their energies agreed within 0.13 meV per atom in nine of ten, but about one magnetic run in fifty ended in another state."}, "notes": ["A learned potential took the relaxation's first steps, and DFT finished it. No distortion of lower symmetry was looked for, except any that an order of spins or orbitals brings, so the crystal may be unstable against one.", "The values with spin–orbit coupling rest on a further run, with no atom moved. All the others leave it out.", "The hull is built from a list of measured and predicted phases of these elements, in the same method. Most of those were relaxed by a learned potential and then loosely by DFT, which in a few left the potential's cell as it was.", "In our tests the cohesive energies of 22 transition metals missed by 0.4 eV per atom on average, and a compound carries its elements' errors in proportion.", "The states at the Fermi level are averaged over about 0.1 eV.", "A label such as Hf1 counts that element's sites, in the structure's order.", "Our list of phases has no other structure of this formula, so none was compared."], "values": {"formation_energy_eV_per_atom": -0.935, "energy_above_hull_meV_per_atom": 22, "cohesive_energy_eV_per_atom": 7.83, "band_gap_eV": 0.0, "states_at_fermi_level_per_eV_per_atom": 0.13, "unenhanced_sommerfeld_coefficient_mJ_per_K2_per_mol_of_atoms": 0.3, "density_g_per_cm3": 10.86, "volume_Å3_per_atom": 12.05, "magnetic_order": "none", "formation_energy_with_spin_orbit_eV_per_atom": -0.935, "band_gap_with_spin_orbit_eV": 0.0, "states_at_fermi_level_with_spin_orbit_per_eV_per_atom": 0.13, "dimensions_of_bonding": 3, "is_polar": false, "nearest_neighbours_Å": {"Ta–C": 2.24, "Hf–C": 2.28, "Sc–C": 2.3}, "neighbours": {"Sc": "6 C (2 at 2.30 and 4 at 2.31 Å), 6 Hf (4 at 3.24 and 2 at 3.25 Å), 2 Sc at 3.24 Å and 4 Ta at 3.25 Å [ScC₆ octahedron]", "Hf1": "6 C at 2.33 Å, 4 Sc at 3.24 Å, 6 Hf (2 at 3.24 and 4 at 3.25 Å) and 2 Ta at 3.25 Å [HfC₆ octahedron]", "Hf2": "6 C at 2.28 Å, 4 Ta at 3.24 Å, 6 Hf (2 at 3.24 and 4 at 3.25 Å) and 2 Sc at 3.25 Å [HfC₆ octahedron]", "Ta": "6 C (2 at 2.24 and 4 at 2.26 Å), 6 Hf (4 at 3.24 and 2 at 3.25 Å), 2 Ta at 3.24 Å and 4 Sc at 3.25 Å [TaC₆ octahedron]", "C1": "2 Ta at 2.26 Å, 3 Hf (1 at 2.28 and 2 at 2.33 Å) and 1 Sc at 2.30 Å", "C2": "1 Ta at 2.24 Å, 3 Hf (2 at 2.28 and 1 at 2.33 Å) and 2 Sc at 2.31 Å"}, "lowest_mixture_of_other_formulas": [{"formula": "HfC", "space_group": "Fm-3m", "share_of_atoms": 0.5, "formation_energy_eV_per_atom": -1.086, "structure_is_from": "the Materials Project"}, {"formula": "ScTaC2", "space_group": "R-3m", "share_of_atoms": 0.5, "formation_energy_eV_per_atom": -0.829, "structure_is_from": "OQMD"}], "energy_above_that_mixture_meV_per_atom": 22}, "structure": {"cell": {"a": 5.6, "b": 3.243, "c": 5.624, "beta": 109.24}, "sites": [["Sc", "1a", 0, 0, 0], ["Hf", "1e", 0.5, 0.5, 0], ["Hf", "1g", 0.5, 0, 0.5], ["Ta", "1f", 0, 0.5, 0.5], ["C", "2m", 0.2437, 0, 0.7419], ["C", "2n", 0.2487, 0.5, 0.2583]], "relaxed_in": "r²SCAN", "before_relaxation": {"source": "a calculated one from the Alexandria database", "space_group": "P2/m", "cell": {"a": 5.614, "b": 3.251, "c": 5.638, "beta": 109.27}, "sites": [["Sc", "1a", 0, 0, 0], ["Hf", "1e", 0.5, 0.5, 0], ["Hf", "1g", 0.5, 0, 0.5], ["Ta", "1f", 0, 0.5, 0.5], ["C", "2m", 0.2437, 0, 0.7423], ["C", "2n", 0.2488, 0.5, 0.2578]]}}, "notes_on_the_results": {"notes": ["Through its 6 C, Sc shares edges with 2 Sc, 6 Hf and 4 Ta, and corners with 6 Hf. Through its 6 C, Hf1 shares edges with 4 Sc, 6 Hf and 2 Ta, and corners with 6 Ta. Through its 6 C, Hf2 shares edges with 2 Sc, 6 Hf and 4 Ta, and corners with 6 Sc. Through its 6 C, Ta shares edges with 4 Sc, 6 Hf and 2 Ta, and corners with 6 Hf.", "The formation energy is relative to hcp Sc (ferromagnetic in r²SCAN, unlike the real metal; the moments lower that metal by about 40 meV per Sc atom), hcp Hf, bcc Ta and graphite.", "No lower state came from starting with parallel spins.", "Its electrons could fill whole bands, but these overlap the next by at least 1.60 eV."]}, "run_times": {"relaxation_and_ground_state": ["The learned potential PET-MAD, first guess at the structure, which DFT may not use (8 atoms): 13 s on 4 vCPUs (AMD EPYC).", "r²SCAN single point, 4 runs (8 atoms): from 12 s (96 k-points, spin-polarised) to 27 s (336 k-points, spin-polarised, light settings) on 4 vCPUs (AMD EPYC), summing to 75 s.", "r²SCAN single point (8 atoms, 960 k-points): 12 s on 16 vCPUs (AMD EPYC).", "r²SCAN relaxation, 2 runs (8 atoms): 9 s (384 k-points, 5 steps) and 15 s (960 k-points, 4 steps) on 16 vCPUs (AMD EPYC).", "r²SCAN single point with band energies (8 atoms, 432 k-points, bands at 562 k-points): 12 s on 16 vCPUs (Intel Xeon).", "r²SCAN single point with density of states (8 atoms, 225 k-points, 1,800-point k-mesh for the density of states): 12 s on 16 vCPUs (AMD EPYC).", "r²SCAN+SOC single point with density of states (8 atoms, 225 k-points, 1,800-point k-mesh for the density of states): 32 s on 16 vCPUs (AMD EPYC).", "Together these used 30 vCPU-minutes."]}}